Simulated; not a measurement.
{"formula": "Ga7AlAs8", "space_group": "F-43m", "property": "spin–orbit splittings at the band edges", "method": {"name": "r²SCAN with spin–orbit coupling", "program": "dft", "known_error": "In our tests on 11 semiconductors with no atom heavier than tellurium, r²SCAN's split-off energies were typically 5% under the measured ones (in Carrier and Wei, arXiv:cond-mat/0403409), while its gaps are usually too narrow, and its spin splittings have had only one test against measurement (Sakano et al., arXiv:1205.3005)."}, "notes": ["The bands, and so the gap, were made self-consistent with spin–orbit coupling, with no atom moved."], "values": {"r²SCAN_gap_without_the_coupling_eV": 1.08, "r²SCAN_gap_with_the_coupling_eV": 0.98, "valence_top_at": "Γ", "conduction_bottom_at": "Γ", "valence_split_off_energy_eV": 0.32, "valence_spin_splitting_meV": 0, "conduction_spin_splitting_meV": 0, "conduction_spin_splitting_coefficient_α_eV_Å": "under 0.05"}, "structure": {"cell": {"a": 11.337}, "sites": [["Ga", "4a", 0, 0, 0], ["Ga", "24g", 0.0002, 0.25, 0.25], ["Al", "4b", 0.5, 0.5, 0.5], ["As", "16e", 0.3751, 0.3751, 0.3751], ["As", "16e", 0.875, 0.875, 0.875]], "relaxed_in": "r²SCAN", "starting_structure": "an ordered model of a disordered alloy, made by putting other elements into a structure from the Materials Project or the Crystallography Open Database and relaxing it with the learned potential PET-OMat"}, "ground_state": {"method": "r²SCAN", "program": "dft", "energy_above_hull_meV_per_atom": 1, "magnetic_order": "none"}, "notes_on_the_results": {"notes": ["Without the coupling, the valence edge at Γ is a threefold level. With it, the edge there is fourfold, counting spins, and a twofold level lies 321 meV lower, which is the split-off energy.", "Without the coupling, the conduction edge isn't a threefold level that lies clear of the other bands, so it gets no split-off energy.", "Spins at the valence edge: the band's two branches lie within 1 meV of each other. At Γ the level is fourfold, or nearly, so no one linear coefficient describes it.", "Spins at the conduction edge: the band's two branches lie within 1 meV of each other. Near Γ they have no splitting that is linear in k, or one with a coefficient under 0.05 eV Å.", "The remaining notes are on the crystal's structure and ground state.", "At its size, the gap in r²SCAN is typically 20 to 40% too narrow, by our tests, and can be under half the real one."]}, "run_times": {"this_property": ["r²SCAN+SOC single point with band energies (16 atoms, 3×3×3 k-mesh, with a search for the band edges over many further k-points): 48 s on 16 vCPUs (AMD EPYC)."]}}